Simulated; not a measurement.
{"formula": "Rb3Ta2AsS11", "space_group": "Cc", "property": "the band gap in LAK, TASK, mTASK or HLE17, semilocal stand-ins for a hybrid", "method": {"name": "a meta-GGA made for gaps, starting from the crystal as relaxed in r²SCAN+rVV10", "program": "VASP 6.6.1", "settings": {"functional": "mTASK"}, "run_in": "mTASK", "in_general": "Each meta-GGA is self-consistent on the ground state's structure and magnetic order, without spin–orbit coupling. Against measured gaps, our mean signed errors for s–p semiconductors and for insulators over 4.5 eV were: TASK +0.1 and −0.5 eV, mTASK +0.4 and +0.5, LAK −0.2 and −2.4, HLE17 −0.3 and −1.7, and r²SCAN −0.6 and −2.5. All were low for oxides with empty d shells, and TASK averaged −0.7 in oxides and fluorides. VASP gives the levels, and our own scripts find the band edges. Any check in GPAW calls Libxc through a wrapper of our own for LAK and HLE17, and makes some of its PAW files afresh."}, "structure": {"cell": {"a": 14.492, "b": 12.793, "c": 9.602, "beta": 99.45}, "sites": [["Rb", "4a", 0, 0.0655, 0], ["Rb", "4a", 0.1175, 0.4188, 0.7573], ["Rb", "4a", 0.2478, 0.0782, 0.6701], ["Ta", "4a", 0.1998, 0.2303, 0.2773], ["Ta", "4a", 0.3851, 0.2928, 0.091], ["As", "4a", 0.4656, 0.1568, 0.8296], ["S", "4a", 0.0317, 0.1672, 0.681], ["S", "4a", 0.0959, 0.3047, 0.074], ["S", "4a", 0.1177, 0.3424, 0.4293], ["S", "4a", 0.1328, 0.0826, 0.3308], ["S", "4a", 0.202, 0.2085, 0.0217], ["S", "4a", 0.2986, 0.4566, 0.0359], ["S", "4a", 0.3052, 0.4057, 0.2415], ["S", "4a", 0.332, 0.2509, 0.473], ["S", "4a", 0.3658, 0.1673, 0.3024], ["S", "4a", 0.3997, 0.3151, 0.8379], ["S", "4a", 0.4012, 0.1032, 0.0196]], "relaxed_in": "r²SCAN+rVV10", "starting_structure": "a measured one from the Crystallography Open Database"}, "values": {"band_gap_in_mTASK_in_eV": 2.78, "excess_of_the_least_direct_gap_over_the_band_gap_in_mTASK_in_eV": 0.04}, "notes_on_the_results": {"notes": ["Band gap in mTASK, by VASP, on the structure that r²SCAN+rVV10 gave: 2.78 eV, indirect, from Γ to a point near k = (0.76, 0.02, 0.38). The least direct gap is 2.82 eV, at a point near k = (0.47, 0, 0.36). Here k is in the reciprocal axes of the conventional cell.", "Band gap in r²SCAN+rVV10 itself, by our DFT code in the ground state: 2.10 eV, indirect, from Γ to a point near k = (0.85, 0, −0.58)."]}, "run_times": {"this_calculation": ["VASP, mTASK ground state and band-edge search (34 atoms, 12 k-points): 39 min on 16 vCPUs (AMD EPYC)."]}}